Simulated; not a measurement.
{"formula": "HgC4N2H4Br2", "space_group": "Imma", "property": "relaxed structure and formation energy", "method": {"name": "r²SCAN+rVV10", "program": "dft", "known_error": "On molecular and organic crystals with hydrogen in our tests, none with a Hubbard U, it put 14 formation energies 0.1 eV per atom below their measured enthalpies, and made volumes 5% too small, on average. Its competing phases and elements may have used any of our builds. Put on one zero, their energies agreed within 0.13 meV per atom in nine of ten, but about one magnetic run in fifty ended in another state."}, "notes": ["The values with spin–orbit coupling rest on a further run, with no atom moved. All the others leave it out.", "The hull is built from a list of measured and predicted phases of these elements, in the same method. Most of those were relaxed by a learned potential and then loosely by DFT, which in a few left the potential's cell as it was.", "The formation energy leaves out zero-point energy, which matters with so much hydrogen.", "An organic compound can lie far above the hull and still keep, since its bonds change only over high barriers.", "A label such as C1 counts that element's sites, in the structure's order.", "Another structure of this formula may hold other molecules, as an isomer does, and then isn't a form of the same compound.", "The gap in r²SCAN+rVV10 is typically 20 to 30% too narrow, by our tests."], "structure": {"cell": {"a": 7.326, "b": 7.582, "c": 13.137}, "sites": [["Hg", "4c", 0.25, 0.25, 0.25], ["C", "8i", 0.094, 0.25, 0.5934], ["C", "8i", 0.182, 0.25, 0.4995], ["N", "8i", 0.0898, 0.25, 0.4125], ["H", "8i", 0.1707, 0.25, 0.0078], ["H", "8i", 0.1723, 0.25, 0.6632], ["Br", "8h", 0, 0.0015, 0.1734]], "relaxed_in": "r²SCAN+rVV10", "before_relaxation": {"source": "a measured one from the Crystallography Open Database", "space_group": "C2/c", "cell": {"a": 10.178, "b": 13.653, "c": 7.438, "beta": 131.06}, "sites": [["Hg", "4a", 0, 0, 0], ["C", "8f", 0.0104, 0.3381, 0.3485], ["C", "8f", 0.0162, 0.2498, 0.438], ["N", "8f", 0.0107, 0.1633, 0.3484], ["H", "8f", 0.0207, 0.3963, 0.4217], ["H", "8f", 0.0246, 0.2494, 0.5703], ["Br", "8f", 0.2432, 0.0698, 0.0125]]}}, "values": {"formation_energy_eV_per_atom": -0.056, "energy_above_hull_meV_per_atom": 300, "cohesive_energy_eV_per_atom": 4.17, "band_gap_eV": 2.17, "gap_is_direct": false, "least_direct_gap_eV": 2.32, "density_g_per_cm3": 4.01, "volume_Å3_per_atom": 14.03, "magnetic_order": "none", "formation_energy_with_spin_orbit_eV_per_atom": -0.054, "band_gap_with_spin_orbit_eV": 2.13, "least_direct_gap_with_spin_orbit_eV": 2.28, "dimensions_of_bonding": 1, "is_polar": false, "nearest_neighbours_Å": {"C–H": 1.08, "N–N": 1.32, "Hg–N": 2.44, "Hg–Br": 2.81}, "neighbours": {"Hg": "2 N at 2.44 Å (180° apart) and 4 Br at 2.81 Å [HgN₂Br₄ octahedron, angles 84 to 96°]", "C1": "1 H at 1.08 Å and 2 C at 1.38 and 1.39 Å (C–C–C 118°)", "C2": "1 H at 1.08 Å, 1 N at 1.33 Å and 1 C at 1.39 Å (N–C–C 122°)", "N": "1 N at 1.32 Å, 1 C at 1.33 Å (N–N–C 121°) and 1 Hg at 2.44 Å", "H1 and H2": "1 C at 1.08 Å", "Br": "2 Hg at 2.81 Å (81° apart)"}, "shortest_distances_of_other_pairs_Å": {"Hg–Hg": 3.66}, "lowest_mixture_of_other_formulas": [{"formula": "NH4Br", "space_group": "P-43m", "share_of_atoms": 0.462, "formation_energy_eV_per_atom": -0.6, "structure_is_from": "the Materials Project"}, {"formula": "C", "share_of_atoms": 0.308}, {"formula": "HgBr", "space_group": "I4/mmm", "share_of_atoms": 0.154, "formation_energy_eV_per_atom": -0.492, "structure_is_from": "the Materials Project"}, {"formula": "N2", "space_group": "P4_2/mnm", "share_of_atoms": 0.077, "formation_energy_eV_per_atom": -0.047, "structure_is_from": "the Materials Project"}], "energy_above_that_mixture_meV_per_atom": 300}, "measured": ["The calculation began from the structure of COD 2203716 (Nockemann and Meyer, Acta Crystallographica E, 2004, doi:10.1107/S1600536804010402)."], "notes_on_the_results": {"notes": ["DFT reaches this structure both by itself and after a learned potential has taken the relaxation's first steps. No distortion of lower symmetry was looked for, except any that an order of spins or orbitals brings, so the crystal may be unstable against one.", "Its volume ends 6% smaller than in the measured structure from which it began. The calculation leaves out thermal and zero-point expansion.", "The crystal's relaxation began in space group C2/c with 26 atoms in the primitive cell, and ended within 0.03 Å of the higher symmetry of space group Imma.", "Through its 2 N and 4 Br, Hg shares edges with 2 Hg. That count leaves out C.", "The strongest bonds, judged by their lengths, form chains, and the shortest contact between those is H–H at 2.55 Å. Between atoms other than H it is C–Br at 3.67 Å.", "The formation energy is relative to solid Hg, graphite, N₂ molecules, H₂ molecules and solid Br₂.", "Another structure of this formula, in space group C2/m, lies 50 meV per atom below the crystal. That structure has a formation energy of −0.107 eV per atom and 14.1 Å³ per atom, and is listed with 13 atoms in its primitive cell. On its own mesh of k-points, that structure's gap is 2.2 eV in r²SCAN+rVV10. The Materials Project or the COD lists a sample in that space group.", "No moments survive from a start with parallel spins.", "The band gap is indirect, from Γ to a point near k = (0.4, 0, 0). The least direct gap lies at a point near k = (0.25, 0, 0). Here k is in the reciprocal axes of the conventional cell."]}, "run_times": {"relaxation_and_ground_state": ["The learned potential PET-MAD, first guess at the structure, which DFT may not use (26 atoms): 18 s on 4 vCPUs (AMD EPYC).", "r²SCAN+rVV10 single point, 2 runs (26 atoms, 3×3×3 k-mesh, spin-polarised): 7 to 8 s each on 16 vCPUs (AMD EPYC).", "r²SCAN+rVV10 single point (26 atoms, 16 k-points): 10 s on 4 vCPUs (AMD EPYC).", "r²SCAN+rVV10 relaxation, 4 runs (26 atoms): from 11 s (5×5×5 k-mesh, 2 steps) to 17 s (16 k-points, 11 steps) on 16 vCPUs (AMD EPYC), summing to 58 s.", "r²SCAN+rVV10 single point with band energies, 2 runs (26 atoms, 36 k-points): 8 s (bands at 24 k-points) and 12 s (bands at 65 k-points) on 16 vCPUs (AMD EPYC).", "r²SCAN+rVV10+SOC single point with band energies (26 atoms, 16 k-points, bands at 11 k-points): 13 s on 16 vCPUs (AMD EPYC).", "Together these used 30 vCPU-minutes."]}}